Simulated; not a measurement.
{"formula": "S2Br2", "space_group": "Aea2", "property": "band gap under pressure", "method": {"name": "r²SCAN+rVV10, from cells of slightly less and more volume with the shape and atoms relaxed, at 0 K", "program": "dft", "known_error": "In our tests of r²SCAN on nine mostly stiff crystals without moments, the gap's dE/d ln V was on average 1.0 eV from the measured one and its dE/dP 7 meV per GPa, though a soft crystal's error per GPa can be many times that."}, "notes": ["Its molecules, chains or layers are only weakly bound to one another, so the modulus, and any slope per GPa, is rough.", "The remaining notes are on the crystal's structure and ground state.", "In a crystal of molecules, the gap in r²SCAN+rVV10 was typically 35 to 45% narrower than by G₀W₀ in our tests."], "structure": {"cell": {"a": 13.813, "b": 6.524, "c": 5.07}, "sites": [["S", "8b", 0.0458, 0.1117, 0], ["Br", "8b", 0.1644, 0.0627, 0.3083]], "relaxed_in": "r²SCAN+rVV10", "starting_structure": "a measured one from the Crystallography Open Database"}, "values": {"gap_slope_with_pressure_meV_per_GPa": -204, "gap_slope_with_log_volume_eV": 2.04, "least_direct_gap_slope_with_log_volume_eV": 1.31, "hydrostatic_bulk_modulus_GPa": 10.0}, "ground_state": {"method": "r²SCAN+rVV10", "program": "dft", "energy_above_hull_meV_per_atom": 0, "band_gap_eV": 2.08, "magnetic_order": "none"}, "notes_on_the_results": {"notes": ["With 2% less and more volume (steps of 0.02 in ln V), and the shape and atoms relaxed, the pressure changes by +0.21 and −0.19 GPa, which is a bulk modulus of 10.0 GPa. Each 1% of volume changes a by 0.11%, b by 0.50% and c by 0.38%.", "The r²SCAN+rVV10 gap changes by −41 meV when squeezed and by +41 meV when stretched, so dE/d ln V is 2.04 eV and dE/dP is −203.7 meV per GPa.", "The least direct gap changes by −26 meV when squeezed and by +26 meV when stretched, so its dE/d ln V is 1.31 eV and its dE/dP is −130.9 meV per GPa."]}, "run_times": {"this_property": ["r²SCAN+rVV10 relaxation in a fixed cell, 8 runs (8 atoms, 216 k-points): from 6 s (2 steps) to 15 s (5 steps) on 16 vCPUs (AMD EPYC), summing to 84 s.", "r²SCAN+rVV10 single point with band energies, 3 runs (8 atoms, 48 k-points): from 10 s (bands at 35 k-points) to 10 s (bands at 37 k-points) on 4 vCPUs (AMD EPYC), summing to 30 s.", "Together these used 24 vCPU-minutes."]}}